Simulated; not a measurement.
{"formula": "Mo2MnFe5B2", "space_group": "P4/mbm", "property": "orbital make-up of the electronic states", "method": {"name": "r²SCAN, with Löwdin's projections of the states", "program": "our DFT code", "known_error": "In our tests on 61 crystals, our DFT code and VASP agreed within 0.05 eV on a centre and 1 point on a share nine times in ten, but another choice of orbitals often changes a share by 10 to 60% of itself, and typically moves a centre by 0.1 eV, or by 0.3 for an early metal's d and 0.7 for a metal's p."}, "notes": ["Our DFT code projects the states on free atoms' orbitals, made orthogonal by Löwdin's method, and our own script averages over energy, so counts and shares are approximate.", "A shell's centre is the mean energy of the middle 80% of its filled states, over all its element's atoms, and its marks are the means around their 10% and 90% points. Its count includes its share of the bonds, so a formally empty shell has one too.", "Energies are from the Fermi level, and states are counted down to −12 eV, or −17 for Mo 4d and B 2p. A shell may have gaps between its marks, so its centre is a mean and needn't be a level. Weight in a distant band can pull a mark far out, and the centre too.", "Densities of states are of both spins, and are converged to about 5%, except beside narrow peaks and in dips. Those at the Fermi level are averaged over about 0.1 eV, so beside a steep edge they take in its tail.", "The rest of the states lies in shells that aren't named, such as most elements' outer s, or in no orbital, as between the atoms. Most metals' empty p shells aren't projected on, so their neighbours' counts and shares take in part of that weight.", "The remaining notes are on the crystal's structure and ground state.", "r²SCAN puts the magnetic metals Cr, Fe and Co too low in energy beside many of their compounds, so one that has been made can seem unstable, most of all where that element is among its competing phases.", "r²SCAN can give a metal moments that are too large, or that the real one lacks, and can choose the wrong order."], "caution": "The crystal's structure or ground state is in some doubt; see the notes after the results.", "structure": {"cell": {"a": 8.487, "c": 3.005}, "sites": [["Mo", "4g", 0.177, 0.677, 0], ["Mn", "2a", 0, 0, 0], ["Fe", "2c", 0, 0.5, 0.5], ["Fe", "8j", 0.067, 0.2158, 0.5], ["B", "4g", 0.3789, 0.8789, 0]], "relaxed_in": "r²SCAN", "starting_structure": "a calculated one from the Alexandria database"}, "values": {"filled_shells": {"Mo 4d": {"electrons_per_atom": 5.3, "centre_eV": -2.88, "lower_mark_eV": -5.6, "upper_mark_eV": -0.7}, "Mn 3d": {"electrons_per_atom": 5.8, "centre_eV": -2.28, "lower_mark_eV": -4.3, "upper_mark_eV": -0.7}, "Fe 3d": {"electrons_per_atom": 6.8, "centre_eV": -2.57, "lower_mark_eV": -4.8, "upper_mark_eV": -0.6}, "B 2p": {"electrons_per_atom": 2.8, "centre_eV": -4.32, "lower_mark_eV": -6.6, "upper_mark_eV": -1.5}}, "states_at_the_fermi_level_per_eV_per_atom": 0.73, "mean_states_per_eV_per_atom_in_ranges_from_the_fermi_level": {"−1.5 to 0 eV": 1.04, "−0.3 to 0 eV": 0.83, "0 to 0.3 eV": 0.68, "0 to 1.5 eV": 0.69}, "shares_at_the_fermi_level_percent": {"Fe 3d": 60, "Mo 4d": 20, "Mn 3d": 10, "B 2p": 3, "the rest": 7}, "states_at_the_fermi_level_per_eV_per_atom_of_its_element": {"Mo 4d": 0.74, "Mn 3d": 0.72, "Fe 3d": 0.87, "B 2p": 0.12}}, "ground_state": {"method": "r²SCAN", "program": "our DFT code", "energy_above_hull_meV_per_atom": 224, "magnetic_order": "antiferromagnetic", "kind_of_order_is_decided_in_this_method": false}, "notes_on_the_results": {"notes": ["Within 1.5 eV of the Fermi level the density of states, per eV and atom and averaged over about 0.1 eV, is highest (1.33) at −1.10 eV. Within 1.5 eV of the Fermi level it is lowest (0.56) at +0.40 eV.", "The remaining notes are on the crystal's structure and ground state.", "The magnetic order is undecided, since the lowest states are too close to rank with confidence.", "A non-collinear magnetic order, of which none was calculated, is likely to be lower.", "In its magnetic order, a distortion shifts atoms by up to 0.03 Å, which is averaged out in the structure that is given."]}, "run_times": {"this_property": ["Our DFT code, r²SCAN single point with density of states (40 atoms, 180 k-points, 704-point k-mesh for the density of states, spin-polarised): 51 min on 16 vCPUs (Intel Xeon)."]}}